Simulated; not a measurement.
{"formula": "Na2Th(PO4)2", "space_group": "C2/c", "property": "vacancy", "of": {"defect": "Na vacancy", "site": ["Na", "8f", 0.1072, 0.1891, 0.458], "charge": 0}, "method": {"name": "r²SCAN supercell, relaxed in a fixed cell", "program": "dft", "known_error": "In 25 pure metals the vacancy's energy was 0.3 eV from the measured one on average and up to 1.1 eV off, and five vacancies other than O's in compounds with a gap were 0.2 to 1.1 eV too low; no alloy or metallic compound was checked, and of magnetic compounds only two oxides, whose O vacancies were 0.3 and 0.9 eV too high."}, "notes": ["It is in a supercell of 104 atoms that repeats every 9.3 Å.", "In the compound the chemical potential of Na is at most its element's, and wherever it is lower, the vacancy costs less by as much.", "Only the neutral defect was calculated, though in a crystal with a gap a charged one may cost less.", "An element's sites are numbered in the order in which the structure lists them.", "The values leave out spin–orbit coupling.", "The remaining notes are on the crystal's structure and ground state.", "The gap in r²SCAN is typically 20 to 30% too narrow, by our tests.", "With spin–orbit coupling a gap in r²SCAN is usually too narrow, so it needn't be nearer the real one than the gap without."], "caution": "Some of these results are doubtful; see the notes after them.", "structure": {"cell": {"a": 7.038, "b": 21.792, "c": 9.084, "beta": 111.24}, "sites": [["Na", "8f", 0.1072, 0.1891, 0.458], ["Na", "8f", 0.1262, 0.4372, 0.4954], ["Th", "4e", 0, 0.7029, 0.25], ["Th", "4e", 0, 0.9271, 0.25], ["P", "8f", 0.1798, 0.3106, 0.1495], ["P", "8f", 0.186, 0.0658, 0.1247], ["O", "8f", 0.0238, 0.3109, 0.4915], ["O", "8f", 0.035, 0.0809, 0.482], ["O", "8f", 0.1425, 0.1945, 0.9137], ["O", "8f", 0.1986, 0.2527, 0.2523], ["O", "8f", 0.2015, 0.0106, 0.233], ["O", "8f", 0.2088, 0.3687, 0.2491], ["O", "8f", 0.2219, 0.3785, 0.768], ["O", "8f", 0.2044, 0.4474, -0.0089]], "relaxed_in": "r²SCAN", "starting_structure": "a measured one from the Crystallography Open Database"}, "values": {"formation_energy_with_its_atom_put_in_its_element_eV": 5.0, "the_same_with_no_atom_moved_eV": 5.67, "element_as": "bcc Na (space group Im-3m)", "change_of_net_moment_muB": 1.0}, "ground_state": {"method": "r²SCAN", "program": "dft", "energy_above_hull_meV_per_atom": 0, "magnetic_order": "none"}, "notes_on_the_results": {"notes": ["Of the sites that DFT relaxed, the cheapest is Na1.", "Relaxing moves the nearest atoms: 8 O by up to 0.25 Å outwards. The distances that shorten by 0.4 Å or more, to under 3.6 Å, are 2 O–Th from 3.18 to 2.74 Å and 2 Na–O from 3.06 to 2.58 Å. One further Na atom moves by 0.7 Å.", "The crystal's gap in r²SCAN is 5.62 eV, and the vacancy leaves 1.0 empty states about 0.1 eV above the valence band. Further empty levels lie down to about 0.2 eV under the conduction band.", "Many real oxides, nitrides and halides trap a hole on one or two anions beside a cation's vacancy, and a functional without exact exchange tends to spread it. So such a vacancy's empty levels may lie much deeper in the gap, and nothing here shows that it is a shallow acceptor.", "A learned potential (PET-OMat) gave DFT its first guess, and found no other low minimum by pushing the atoms around this vacancy. From the undistorted crystal, DFT reached the same energy. Na2 doesn't count, since on relaxing a neighbour moves into the vacancy.", "The remaining notes are on the crystal's structure and ground state.", "The ground state's band edges weren't searched for again with spin–orbit coupling, so its gap with that may be too wide."]}, "run_times": {"this_property": ["The learned potential PET-OMat, relaxations of a supercell with a vacancy (103 atoms, 2 defect positions): 8.4 min on 16 vCPUs (AMD EPYC).", "r²SCAN relaxation in a fixed cell, 9 runs (6 k-points): from 43 s (103 atoms, 10 steps) to 6.6 min (103 atoms, spin-polarised, 17 steps) on 16 vCPUs, summing to 24 min.", "r²SCAN single point, 15 runs: from 11 s (52 atoms, 24 k-points) to 1.9 min (104 atoms, 12 k-points) on 16 vCPUs, summing to 15 min.", "r²SCAN single point (52 atoms, 12 k-points): 42 s on 4 vCPUs (Intel Xeon).", "Together these used 13 vCPU-hours.", "Its runs, timed or not, include those on the perfect crystal, but not any shared ones behind its element's energy."]}}